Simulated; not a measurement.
{"formula": "CrSnSeF2", "space_group": "P4/mmm", "property": "magnetocrystalline anisotropy and orbital moments", "method": {"name": "r²SCAN with spin–orbit coupling, by second variation with a local stand-in for r²SCAN's exchange–correlation kernel in the spins' response", "program": "dft", "known_error": "On 20 ferromagnetic metals in our tests, given their measured structures and orders, it had the measured easy direction for 15 and the anisotropy constant within a factor of two for 10, but another order can reverse its sign."}, "notes": ["The finest k-mesh has 4,536 points, with 61 empty bands and a smearing of 0.1 eV.", "The remaining notes are on the crystal's structure and ground state.", "Without a U, r²SCAN can turn an insulating oxide or halide with moments into a metal.", "r²SCAN can give a metal moments that are too large, or that the real one lacks, and can choose the wrong order."], "caution": "The crystal's structure or ground state is in some doubt; see the notes after the results.", "structure": {"cell": {"a": 4.074, "c": 5.457}, "sites": [["Cr", "1a", 0, 0, 0], ["Sn", "1d", 0.5, 0.5, 0.5], ["Se", "1b", 0, 0, 0.5], ["F", "2f", 0, 0.5, 0]], "relaxed_in": "r²SCAN", "starting_structure": "a calculated one from the Alexandria database"}, "values": {"anisotropy_constant_MJ_per_m3": null}, "ground_state": {"method": "r²SCAN", "program": "dft", "energy_above_hull_meV_per_atom": 237, "magnetic_order": "ferromagnetic"}, "notes_on_the_results": {"notes": ["None of the figures below is given as a value, since it is an oxide or a halide that comes out as a metal, which is often false and then spoils the anisotropy.", "Spin–orbit coupling is added to the collinear state by second variation. In r²SCAN the spin moments within atomic spheres are Cr 3.05, Sn 0.07, F 0.03 μB. The net spin moment gives μ₀M = 0.51 T.", "The easy axis comes out as c. Spins at right angles to it, along a, cost 0.45 meV per magnetic atom more, so K = 0.80 MJ/m³, to within about 0.01 from the k-points and their smearing.", "Orbital moments within atomic spheres, in second variation, with the spins along c and then along a, and positive where parallel to the atom's spin: Cr −0.036 and −0.012; Sn 0.000 and −0.010; Se 0.000 and 0.003 μB.", "The remaining notes are on the crystal's structure and ground state.", "The Cr ions lie on a symmetry axis and, by a rough count from the net moment, may have their d level partly filled, and no run started from a Jahn–Teller distortion that alternates from ion to ion. So r²SCAN could have missed a gap that needs such a distortion, or an order of the orbitals or charges."]}, "run_times": {"this_property": ["r²SCAN single point with force-theorem magnetic anisotropy (5 atoms, 567 k-points, spin-polarised): 39 s on 4 vCPUs (AMD EPYC).", "r²SCAN single point with force-theorem magnetic anisotropy (5 atoms, 567 k-points, 4,536-point k-mesh for the non-self-consistent bands, spin-polarised): 38 s on 16 vCPUs (AMD EPYC).", "pymatgen, Ewald sums of magnetic dipoles: 2 s on 4 vCPUs (AMD EPYC).", "Together these used 13 vCPU-minutes."]}}